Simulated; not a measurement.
{"formula": "Sr6Sb3As", "space_group": "P2_1/c", "property": "effective masses", "method": {"name": "r²SCAN+rVV10 without spin–orbit coupling or phonons, as the bare bands' conductivity masses, averaged over each edge's carriers at 300 K", "program": "The DFT code and BoltzTraP2 26.3.1", "known_error": "In our tests against HSE06 with spin–orbit coupling, r²SCAN's mean masses were 8% off for the electrons of 12 semiconductors and 13% off for the holes of nine, which were mostly too light."}, "notes": ["A carrier's mass is the harmonic mean over directions.", "The distance to the next band is the least at one k-point, among the states within 0.1 eV of the edge.", "Spin–orbit coupling on its heavy atoms can change the masses markedly.", "The remaining notes are on the crystal's structure and ground state.", "The gap in r²SCAN+rVV10 is typically 20 to 30% too narrow, by our tests."], "structure": {"cell": {"a": 8.026, "b": 8.586, "c": 13.899, "beta": 124.9}, "sites": [["Sr", "4e", 0.1259, 0.1821, 0.4335], ["Sr", "4e", 0.2469, 0.6971, 0.4258], ["Sr", "4e", 0.4017, 0.0725, 0.257], ["Sb", "2a", 0, 0, 0], ["Sb", "4e", 0.2219, 0.0777, 0.7475], ["As", "2d", 0.5, 0, 0.5]], "relaxed_in": "r²SCAN+rVV10", "starting_structure": "a calculated one from the Alexandria database"}, "values": {"electron_mass_mₑ": 0.23, "electron_masses_by_direction_mₑ": {"at 19° from a": 0.22, "along b": 0.23, "at 19° from the normal to the ab plane": 0.25}, "electron_density_of_states_mass_mₑ": 0.22, "effective_density_of_conduction_states_at_300_K_per_cm3": 2.5e+18, "conduction_bottom_at": "Γ", "distance_to_the_next_conduction_band_eV": 0.18, "hole_mass_mₑ": 1.9, "hole_masses_by_direction_mₑ": {"at 7° from c": 1.0, "along b": 2.7, "at 7° from the normal to the bc plane": 3.9}, "hole_density_of_states_mass_mₑ": 2.0, "effective_density_of_valence_states_at_300_K_per_cm3": 7.1e+19, "valence_top_at": "Γ", "distance_to_the_next_valence_band_eV": 0.0}, "ground_state": {"method": "r²SCAN+rVV10", "program": "dft", "energy_above_hull_meV_per_atom": 61, "magnetic_order": "none"}, "run_times": {"this_property": ["r²SCAN+rVV10 single point with band energies, 6 runs (20 atoms, 12 k-points): from 17 s (bands at 25 k-points) to 94 s (bands at 320 k-points) on 16 vCPUs, summing to 5.6 min.", "BoltzTraP2, band interpolation and Boltzmann transport (20 atoms, 10 bands, 561 irreducible k-points): 11 s on 4 vCPUs (AMD EPYC).", "Together these used 91 vCPU-minutes."]}}